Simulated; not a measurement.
{"material": "amorphous Sc₀.₆Ge₀.₄O₁.₂₄N₀.₃₁ on 4H-SiC", "family": "amorphous insulators on GaN and silicon carbide", "design": {"channel": "4H-SiC", "host": "Sc", "guest": "Ge", "share": 0.4, "nitrogen": 0.2}, "what": "one periodic stack of amorphous Sc₀.₆Ge₀.₄O₁.₂₄N₀.₃₁ and 4H-SiC(0001), with two interfaces", "formula": "Sc25C120Ge17H24N15O61Si120", "method": "Quenched from the melt with the learned potential PET-MAD, and partly relaxed in r²SCAN with the channel's inner planes held. The barriers use this stack's line-up, HSE06 edges for the channel, and dielectric-dependent PBE0 edges for the vibrating glass. The channel is two mirrored halves, whose backs are capped with hydrogen and face each other across a gap.", "check_against_measurements": {"summary": "Barriers for holes were compared with 18 photoemission values from three groups, mostly of simple oxides on GaN. A change of insulator within one group's values was 0.63 eV off, against 1.03 eV for predicting no change, but among the metal oxides alone it was hardly better than predicting no change. Barriers for electrons failed the same check (1.6 eV off, no better than no change), and oxynitrides, the interface's own dipole and the other properties are unchecked.", "properties": {"barrier for holes": {"bar": "missed, with an error in a change of 0.63 eV, where 0.5 was allowed and predicting no change gives 1.03", "least_change_taken_as_resolved": "0.65 eV"}}, "failed": {"barrier for electrons": "an error in a change of 1.63 eV, against a bar of 0.50 and 1.60 for predicting no change"}}, "known_limit": "Against 12 measured cases on GaN and SiC, ten of this method's conduction edges were within about 0.8 eV, as often high as low. MgO's was about 3 eV too low, and that of an oxide of Al and Ti 1.5 eV too high. So a change in the barrier for electrons between insulators was no better than predicting none.", "caveats": ["By our own rule, a cell is partly crystallised if its cations' strongest Bragg peak is over half a perfect crystal's. Glassy ones have 0.15 to 0.4 of it, and some lie between.", "The hybrid's gaps of these glasses can miss those of real films by about 2 eV either way. Silica's is 9.9 eV against a measured 8.9 (Afanas'ev and Stesmans, 2000), and MgO's barriers on GaN are 2.3 eV for holes and 0.1 for electrons, against a measured 1.2 and 2.8 (Supardan and colleagues, 2019)."], "quench_ps": 13.8, "partly_crystallised": false, "strongest_bragg_peak_of_the_cations": 0.195, "barriers_ev": {"electrons": 0.844, "holes": 0.742}, "r2scan_gap_at_one_k_point_ev": 1.27, "largest_force_left_ev_angstrom": 0.118, "structure_from_learned_potential": {"lattice_angstrom": [[9.228, 5.328, 0.0], [-9.228, 5.328, 0.0], [0.0, 0.0, 45.798]], "sites_fractional": [["Si", 0.0022, 0.5001, 0.6005], ["Si", 0.1606, 0.828, 0.5999], ["Si", 0.0008, 0.9969, 0.5988], ["Si", 0.167, 0.3299, 0.5977], ["Si", 0.3335, 0.666, 0.5997], ["Si", 0.3356, 0.1704, 0.6004], ["Si", 0.5015, 0.5021, 0.5978], ["Si", 0.6628, 0.8311, 0.5988], ["Si", 0.4973, 0.9962, 0.5981], ["Si", 0.6695, 0.3341, 0.5977], ["Si", 0.8295, 0.6644, 0.5971], ["Si", 0.8332, 0.1657, 0.5901], ["C", 0.166, 0.665, 0.5857], ["C", 0.3305, 0.9991, 0.5863], ["C", 0.1678, 0.1637, 0.5851], ["C", 0.3327, 0.499, 0.5847], ["C", 0.499, 0.8327, 0.5846], ["C", 0.5013, 0.3336, 0.5848], ["C", 0.6659, 0.6683, 0.5837], ["C", 0.8331, 0.998, 0.5851], ["C", 0.6651, 0.165, 0.5843], ["C", 0.8358, 0.499, 0.5849], ["C", 0.9977, 0.8307, 0.5844], ["C", 0.0001, 0.3341, 0.5846], ["Si", 0.1664, 0.6666, 0.5441], ["Si", 0.332, 0.9996, 0.5442], ["Si", 0.1679, 0.1659, 0.5437], ["Si", 0.3336, 0.5001, 0.5436], ["Si", 0.4991, 0.8325, 0.5435], ["Si", 0.4997, 0.3333, 0.5436], ["Si", 0.6661, 0.6668, 0.5431], ["Si", 0.8332, 0.9987, 0.5427], ["Si", 0.6657, 0.1665, 0.5424], ["Si", 0.8342, 0.5003, 0.5436], ["Si", 0.0001, 0.8329, 0.5435], ["Si", 0.0007, 0.3347, 0.5427], ["C", 0.1667, 0.5, 0.5298], ["C", 0.3333, 0.8333, 0.5298], ["C", 0.1667, 1.0, 0.5298], ["C", 0.3333, 0.3333, 0.5298], ["C", 0.5, 0.6667, 0.5298], ["C", 0.5, 0.1667, 0.5298], ["C", 0.6667, 0.5, 0.5298], ["C", 0.8333, 0.8333, 0.5298], ["C", 0.6667, 1.0, 0.5298], ["C", 0.8333, 0.3333, 0.5298], ["C", 0.0, 0.6667, 0.5298], ["C", 0.0, 0.1667, 0.5298], ["Si", 0.1667, 0.5, 0.4884], ["Si", 0.3333, 0.8333, 0.4884], ["Si", 0.1667, 1.0, 0.4884], ["Si", 0.3333, 0.3333, 0.4884], ["Si", 0.5, 0.6667, 0.4884], ["Si", 0.5, 0.1667, 0.4884], ["Si", 0.6667, 0.5, 0.4884], ["Si", 0.8333, 0.8333, 0.4884], ["Si", 0.6667, 1.0, 0.4884], ["Si", 0.8333, 0.3333, 0.4884], ["Si", 0.0, 0.6667, 0.4884], ["Si", 0.0, 0.1667, 0.4884], ["C", 0.1667, 0.6667, 0.4746], ["C", 0.3333, 0.0, 0.4746], ["C", 0.1667, 0.1667, 0.4746], ["C", 0.3333, 0.5, 0.4746], ["C", 0.5, 0.8333, 0.4746], ["C", 0.5, 0.3333, 0.4746], ["C", 0.6667, 0.6667, 0.4746], ["C", 0.8333, 0.0, 0.4746], ["C", 0.6667, 0.1667, 0.4746], ["C", 0.8333, 0.5, 0.4746], ["C", 0.0, 0.8333, 0.4746], ["C", 0.0, 0.3333, 0.4746], ["Si", 0.1667, 0.6667, 0.4334], ["Si", 0.3333, 0.0, 0.4334], ["Si", 0.1667, 0.1667, 0.4334], ["Si", 0.3333, 0.5, 0.4334], ["Si", 0.5, 0.8333, 0.4334], ["Si", 0.5, 0.3333, 0.4334], ["Si", 0.6667, 0.6667, 0.4334], ["Si", 0.8333, 0.0, 0.4334], ["Si", 0.6667, 0.1667, 0.4334], ["Si", 0.8333, 0.5, 0.4334], ["Si", 0.0, 0.8333, 0.4334], ["Si", 0.0, 0.3333, 0.4334], ["C", 1.0, 0.5, 0.4198], ["C", 0.1667, 0.8333, 0.4198], ["C", 0.0, 0.0, 0.4198], ["C", 0.1667, 0.3333, 0.4198], ["C", 0.3333, 0.6667, 0.4198], ["C", 0.3333, 0.1667, 0.4198], ["C", 0.5, 0.5, 0.4198], ["C", 0.6667, 0.8333, 0.4198], ["C", 0.5, 1.0, 0.4198], ["C", 0.6667, 0.3333, 0.4198], ["C", 0.8333, 0.6667, 0.4198], ["C", 0.8333, 0.1667, 0.4198], ["Si", 1.0, 0.5, 0.3785], ["Si", 0.1667, 0.8333, 0.3785], ["Si", 0.0, 0.0, 0.3785], ["Si", 0.1667, 0.3333, 0.3785], ["Si", 0.3333, 0.6667, 0.3785], ["Si", 0.3333, 0.1667, 0.3785], ["Si", 0.5, 0.5, 0.3785], ["Si", 0.6667, 0.8333, 0.3785], ["Si", 0.5, 1.0, 0.3785], ["Si", 0.6667, 0.3333, 0.3785], ["Si", 0.8333, 0.6667, 0.3785], ["Si", 0.8333, 0.1667, 0.3785], ["C", 0.1667, 0.6667, 0.3647], ["C", 0.3333, 0.0, 0.3647], ["C", 0.1667, 0.1667, 0.3647], ["C", 0.3333, 0.5, 0.3647], ["C", 0.5, 0.8333, 0.3647], ["C", 0.5, 0.3333, 0.3647], ["C", 0.6667, 0.6667, 0.3647], ["C", 0.8333, 0.0, 0.3647], ["C", 0.6667, 0.1667, 0.3647], ["C", 0.8333, 0.5, 0.3647], ["C", 0.0, 0.8333, 0.3647], ["C", 0.0, 0.3333, 0.3647], ["H", 0.1667, 0.6667, 0.3413], ["H", 0.3333, 0.0, 0.3413], ["H", 0.1667, 0.1667, 0.3413], ["H", 0.3333, 0.5, 0.3413], ["H", 0.5, 0.8333, 0.3413], ["H", 0.5, 0.3333, 0.3413], ["H", 0.6667, 0.6667, 0.3413], ["H", 0.8333, 0.0, 0.3413], ["H", 0.6667, 0.1667, 0.3413], ["H", 0.8333, 0.5, 0.3413], ["H", 0.0, 0.8333, 0.3413], ["H", 0.0, 0.3333, 0.3413], ["Si", 0.9985, 0.5045, 0.9992], ["Si", 0.1695, 0.8383, 0.9994], ["Si", 0.999, 0.0013, 0.9993], ["Si", 0.1633, 0.3326, 0.9995], ["Si", 0.3325, 0.6688, 0.0], ["Si", 0.3328, 0.1714, 0.9982], ["Si", 0.5004, 0.5057, 0.9977], ["Si", 0.6646, 0.8372, 0.0016], ["Si", 0.4986, 0.0085, 0.9991], ["Si", 0.6696, 0.3398, 0.9985], ["Si", 0.8335, 0.6718, 0.0006], ["Si", 0.8376, 0.173, 0.0021], ["C", 0.1661, 0.6692, 0.0131], ["C", 0.3327, 0.0048, 0.0132], ["C", 0.1651, 0.1677, 0.0131], ["C", 0.3317, 0.5011, 0.0125], ["C", 0.497, 0.8378, 0.0134], ["C", 0.5015, 0.3381, 0.0119], ["C", 0.6661, 0.6701, 0.0137], ["C", 0.8339, 0.003, 0.0143], ["C", 0.6681, 0.172, 0.0132], ["C", 0.8336, 0.5042, 0.0133], ["C", 0.0019, 0.8371, 0.0131], ["C", 0.0017, 0.3403, 0.014], ["Si", 0.1664, 0.6668, 0.0548], ["Si", 0.3332, 0.0009, 0.0546], ["Si", 0.1664, 0.1666, 0.0546], ["Si", 0.3331, 0.4999, 0.0544], ["Si", 0.4991, 0.8341, 0.0549], ["Si", 0.5004, 0.3343, 0.054], ["Si", 0.6663, 0.6667, 0.0549], ["Si", 0.8337, 0.0004, 0.0554], ["Si", 0.6666, 0.1677, 0.0548], ["Si", 0.8332, 0.5003, 0.0548], ["Si", 0.0007, 0.8345, 0.0548], ["Si", 0.0007, 0.335, 0.0551], ["C", 0.1667, 0.5, 0.0686], ["C", 0.3333, 0.8333, 0.0686], ["C", 0.1667, 1.0, 0.0686], ["C", 0.3333, 0.3333, 0.0686], ["C", 0.5, 0.6667, 0.0686], ["C", 0.5, 0.1667, 0.0686], ["C", 0.6667, 0.5, 0.0686], ["C", 0.8333, 0.8333, 0.0686], ["C", 0.6667, 1.0, 0.0686], ["C", 0.8333, 0.3333, 0.0686], ["C", 0.0, 0.6667, 0.0686], ["C", 0.0, 0.1667, 0.0686], ["Si", 0.1667, 0.5, 0.11], ["Si", 0.3333, 0.8333, 0.11], ["Si", 0.1667, 1.0, 0.11], ["Si", 0.3333, 0.3333, 0.11], ["Si", 0.5, 0.6667, 0.11], ["Si", 0.5, 0.1667, 0.11], ["Si", 0.6667, 0.5, 0.11], ["Si", 0.8333, 0.8333, 0.11], ["Si", 0.6667, 1.0, 0.11], ["Si", 0.8333, 0.3333, 0.11], ["Si", 0.0, 0.6667, 0.11], ["Si", 0.0, 0.1667, 0.11], ["C", 0.1667, 0.6667, 0.1237], ["C", 0.3333, 0.0, 0.1237], ["C", 0.1667, 0.1667, 0.1237], ["C", 0.3333, 0.5, 0.1237], ["C", 0.5, 0.8333, 0.1237], ["C", 0.5, 0.3333, 0.1237], ["C", 0.6667, 0.6667, 0.1237], ["C", 0.8333, 0.0, 0.1237], ["C", 0.6667, 0.1667, 0.1237], ["C", 0.8333, 0.5, 0.1237], ["C", 0.0, 0.8333, 0.1237], ["C", 0.0, 0.3333, 0.1237], ["Si", 0.1667, 0.6667, 0.1649], ["Si", 0.3333, 0.0, 0.1649], ["Si", 0.1667, 0.1667, 0.1649], ["Si", 0.3333, 0.5, 0.1649], ["Si", 0.5, 0.8333, 0.1649], ["Si", 0.5, 0.3333, 0.1649], ["Si", 0.6667, 0.6667, 0.1649], ["Si", 0.8333, 0.0, 0.1649], ["Si", 0.6667, 0.1667, 0.1649], ["Si", 0.8333, 0.5, 0.1649], ["Si", 0.0, 0.8333, 0.1649], ["Si", 0.0, 0.3333, 0.1649], ["C", 1.0, 0.5, 0.1786], ["C", 0.1667, 0.8333, 0.1786], ["C", 0.0, 0.0, 0.1786], ["C", 0.1667, 0.3333, 0.1786], ["C", 0.3333, 0.6667, 0.1786], ["C", 0.3333, 0.1667, 0.1786], ["C", 0.5, 0.5, 0.1786], ["C", 0.6667, 0.8333, 0.1786], ["C", 0.5, 1.0, 0.1786], ["C", 0.6667, 0.3333, 0.1786], ["C", 0.8333, 0.6667, 0.1786], ["C", 0.8333, 0.1667, 0.1786], ["Si", 1.0, 0.5, 0.2199], ["Si", 0.1667, 0.8333, 0.2199], ["Si", 0.0, 0.0, 0.2199], ["Si", 0.1667, 0.3333, 0.2199], ["Si", 0.3333, 0.6667, 0.2199], ["Si", 0.3333, 0.1667, 0.2199], ["Si", 0.5, 0.5, 0.2199], ["Si", 0.6667, 0.8333, 0.2199], ["Si", 0.5, 1.0, 0.2199], ["Si", 0.6667, 0.3333, 0.2199], ["Si", 0.8333, 0.6667, 0.2199], ["Si", 0.8333, 0.1667, 0.2199], ["C", 0.1667, 0.6667, 0.2337], ["C", 0.3333, 0.0, 0.2337], ["C", 0.1667, 0.1667, 0.2337], ["C", 0.3333, 0.5, 0.2337], ["C", 0.5, 0.8333, 0.2337], ["C", 0.5, 0.3333, 0.2337], ["C", 0.6667, 0.6667, 0.2337], ["C", 0.8333, 0.0, 0.2337], ["C", 0.6667, 0.1667, 0.2337], ["C", 0.8333, 0.5, 0.2337], ["C", 0.0, 0.8333, 0.2337], ["C", 0.0, 0.3333, 0.2337], ["H", 0.1667, 0.6667, 0.257], ["H", 0.3333, 0.0, 0.257], ["H", 0.1667, 0.1667, 0.257], ["H", 0.3333, 0.5, 0.257], ["H", 0.5, 0.8333, 0.257], ["H", 0.5, 0.3333, 0.257], ["H", 0.6667, 0.6667, 0.257], ["H", 0.8333, 0.0, 0.257], ["H", 0.6667, 0.1667, 0.257], ["H", 0.8333, 0.5, 0.257], ["H", 0.0, 0.8333, 0.257], ["H", 0.0, 0.3333, 0.257], ["O", 0.5703, 0.3634, 0.7924], ["Sc", 0.8249, 0.9194, 0.6661], ["Sc", 0.7762, 0.8283, 0.7709], ["Sc", 0.5302, 0.7555, 0.8234], ["Sc", 0.1494, 0.8526, 0.8868], ["O", 0.51, 0.0146, 0.6336], ["N", 0.9104, 0.9686, 0.8001], ["O", 0.2675, 0.2858, 0.859], ["O", 0.8444, 0.707, 0.7467], ["N", 0.9367, 0.2858, 0.7916], ["O", 0.1527, 0.3156, 0.6322], ["Sc", 0.0619, 0.3525, 0.6651], ["O", 0.9784, 0.8075, 0.9124], ["O", 0.936, 0.6262, 0.8001], ["Sc", 0.0191, 0.0917, 0.7144], ["Ge", 0.5147, 0.9573, 0.8839], ["Ge", 0.2139, 0.969, 0.7622], ["N", 0.3895, 0.0719, 0.7441], ["O", 0.6617, 0.7155, 0.687], ["Sc", 0.2731, 0.6328, 0.871], ["O", 0.6314, 0.6451, 0.7952], ["O", 0.6563, 0.8428, 0.9658], ["O", 0.5946, 0.8676, 0.7735], ["O", 0.3326, 0.1726, 0.963], ["N", 0.4799, 0.8732, 0.7192], ["Ge", 0.3917, 0.9778, 0.7107], ["O", 0.1039, 0.5259, 0.6933], ["O", 0.3241, 0.6704, 0.9628], ["O", 0.1956, 0.0684, 0.8996], ["O", 0.2313, 0.8732, 0.6889], ["N", 0.9673, 0.0994, 0.8594], ["Sc", 0.7235, 0.5206, 0.8162], ["O", 0.8024, 0.9624, 0.7335], ["Ge", 0.356, 0.3173, 0.672], ["O", 0.6639, 0.1232, 0.8727], ["N", 0.8433, 0.4469, 0.7473], ["O", 0.6867, 0.3521, 0.9623], ["O", 0.9261, 0.1393, 0.6771], ["Sc", 0.1633, 0.7782, 0.8129], ["O", 0.5429, 0.8752, 0.9142], ["Ge", 0.0002, 0.1641, 0.9446], ["O", 0.4563, 0.8255, 0.8573], ["Sc", 0.1493, 0.9831, 0.6647], ["Ge", 0.8358, 0.4464, 0.9381], ["Ge", 0.1233, 0.1604, 0.882], ["N", 0.3038, 0.4488, 0.6812], ["N", 0.1501, 0.7658, 0.7569], ["O", 0.8513, 0.1768, 0.9659], ["Sc", 0.7049, 0.5899, 0.7132], ["O", 0.663, 0.8318, 0.6342], ["N", 0.9877, 0.9969, 0.9608], ["Sc", 0.0629, 0.656, 0.6709], ["Sc", 0.5092, 0.6725, 0.9352], ["O", 0.5163, 0.5121, 0.6334], ["O", 0.0889, 0.2604, 0.9095], ["O", 0.3358, 0.7495, 0.8038], ["Ge", 0.1704, 0.6753, 0.9469], ["O", 0.3528, 0.5691, 0.7539], ["O", 0.2264, 0.1622, 0.6914], ["O", 0.3756, 0.9875, 0.8952], ["O", 0.975, 0.9102, 0.6893], ["Ge", 0.942, 0.3751, 0.8237], ["Sc", 0.4806, 0.6456, 0.6619], ["Ge", 0.6453, 0.9754, 0.7402], ["Sc", 0.0524, 0.1657, 0.781], ["O", 0.838, 0.5623, 0.6827], ["N", 0.0384, 0.2794, 0.7373], ["O", 0.1398, 0.8165, 0.6353], ["O", 0.7176, 0.7469, 0.9185], ["O", 0.0098, 0.4931, 0.6364], ["N", 0.6715, 0.3272, 0.6355], ["Sc", 0.3631, 0.7585, 0.7619], ["Sc", 0.8028, 0.7068, 0.8825], ["O", 0.5136, 0.1317, 0.6882], ["O", 0.1861, 0.6901, 0.9094], ["O", 0.708, 0.1643, 0.746], ["O", 0.9926, 0.9835, 0.634], ["O", 0.3937, 0.5673, 0.9], ["O", 0.6621, 0.518, 0.8589], ["Sc", 0.4591, 0.4725, 0.7768], ["O", 0.105, 0.0487, 0.7514], ["O", 0.5006, 0.5263, 0.9628], ["N", 0.3492, 0.1778, 0.6398], ["O", 0.178, 0.831, 0.963], ["Ge", 0.5132, 0.1639, 0.6514], ["N", 0.002, 0.5192, 0.9602], ["Sc", 0.2173, 0.469, 0.721], ["O", 0.8158, 0.65, 0.6327], ["Ge", 0.8781, 0.8236, 0.9411], ["O", 0.8443, 0.0557, 0.9193], ["O", 0.8013, 0.3905, 0.8392], ["O", 0.9772, 0.832, 0.8544], ["Ge", 0.8984, 0.3122, 0.7537], ["O", 0.5435, 0.4417, 0.7397], ["Ge", 0.703, 0.4924, 0.6546], ["Sc", 0.667, 0.0124, 0.9446], ["O", 0.4994, 0.306, 0.8975], ["O", 0.5063, 0.0264, 0.9635], ["O", 0.1434, 0.3135, 0.964], ["Ge", 0.9545, 0.6339, 0.7603], ["O", 0.8007, 0.529, 0.9078], ["N", 0.4005, 0.5563, 0.8397], ["O", 0.8134, 0.3072, 0.913], ["O", 0.3471, 0.6715, 0.6346], ["Ge", 0.2358, 0.3951, 0.8318], ["Sc", 0.3819, 0.1415, 0.9242], ["Sc", 0.589, 0.2856, 0.7538], ["O", 0.2194, 0.9758, 0.8005], ["Ge", 0.8988, 0.9342, 0.8383], ["O", 0.7178, 0.8071, 0.8502], ["Sc", 0.6911, 0.3514, 0.881], ["Sc", 0.8739, 0.1872, 0.887], ["N", 0.0929, 0.4259, 0.8471], ["Sc", 0.4567, 0.4574, 0.8758], ["O", 0.2458, 0.3245, 0.7974], ["O", 0.8389, 0.6772, 0.9647], ["O", 0.1705, 0.7378, 0.8549], ["O", 0.554, 0.4087, 0.6806]]}, "structure_after_r2scan": {"lattice_angstrom": [[9.228, 5.328, 0.0], [-9.228, 5.328, 0.0], [0.0, 0.0, 45.798]], "sites_fractional": [["Si", 0.0023, 0.4987, 0.6007], ["Si", 0.1609, 0.8264, 0.6001], ["Si", 0.0014, 0.9956, 0.5992], ["Si", 0.1668, 0.3279, 0.5979], ["Si", 0.333, 0.6642, 0.6002], ["Si", 0.3362, 0.169, 0.6005], ["Si", 0.4998, 0.4999, 0.5979], ["Si", 0.6627, 0.8294, 0.5992], ["Si", 0.4972, 0.9943, 0.5981], ["Si", 0.6695, 0.3324, 0.5978], ["Si", 0.8285, 0.6624, 0.5977], ["Si", 0.8329, 0.1645, 0.5908], ["C", 0.1663, 0.6638, 0.5858], ["C", 0.3305, 0.9978, 0.5863], ["C", 0.168, 0.1624, 0.5851], ["C", 0.3316, 0.4974, 0.5848], ["C", 0.4988, 0.8309, 0.5849], ["C", 0.5015, 0.3324, 0.5849], ["C", 0.6653, 0.6663, 0.584], ["C", 0.8333, 0.997, 0.5854], ["C", 0.6648, 0.1634, 0.5841], ["C", 0.8357, 0.498, 0.5852], ["C", 0.9971, 0.8288, 0.5848], ["C", 0.0, 0.3325, 0.5847], ["Si", 0.1664, 0.6663, 0.5443], ["Si", 0.3318, 0.9992, 0.5443], ["Si", 0.168, 0.1656, 0.5438], ["Si", 0.3334, 0.4998, 0.5438], ["Si", 0.499, 0.832, 0.5438], ["Si", 0.4997, 0.3333, 0.5437], ["Si", 0.666, 0.6666, 0.5434], ["Si", 0.8333, 0.9987, 0.5429], ["Si", 0.6658, 0.1662, 0.5424], ["Si", 0.8342, 0.5002, 0.5437], ["Si", 0.9999, 0.8324, 0.5437], ["Si", 0.0005, 0.3343, 0.5428], ["C", 0.1667, 0.5, 0.5298], ["C", 0.3333, 0.8333, 0.5298], ["C", 0.1667, 1.0, 0.5298], ["C", 0.3333, 0.3333, 0.5298], ["C", 0.5, 0.6667, 0.5298], ["C", 0.5, 0.1667, 0.5298], ["C", 0.6667, 0.5, 0.5298], ["C", 0.8333, 0.8333, 0.5298], ["C", 0.6667, 1.0, 0.5298], ["C", 0.8333, 0.3333, 0.5298], ["C", 0.0, 0.6667, 0.5298], ["C", 0.0, 0.1667, 0.5298], ["Si", 0.1667, 0.5, 0.4884], ["Si", 0.3333, 0.8333, 0.4884], ["Si", 0.1667, 1.0, 0.4884], ["Si", 0.3333, 0.3333, 0.4884], ["Si", 0.5, 0.6667, 0.4884], ["Si", 0.5, 0.1667, 0.4884], ["Si", 0.6667, 0.5, 0.4884], ["Si", 0.8333, 0.8333, 0.4884], ["Si", 0.6667, 1.0, 0.4884], ["Si", 0.8333, 0.3333, 0.4884], ["Si", 0.0, 0.6667, 0.4884], ["Si", 0.0, 0.1667, 0.4884], ["C", 0.1667, 0.6667, 0.4746], ["C", 0.3333, 0.0, 0.4746], ["C", 0.1667, 0.1667, 0.4746], ["C", 0.3333, 0.5, 0.4746], ["C", 0.5, 0.8333, 0.4746], ["C", 0.5, 0.3333, 0.4746], ["C", 0.6667, 0.6667, 0.4746], ["C", 0.8333, 0.0, 0.4746], ["C", 0.6667, 0.1667, 0.4746], ["C", 0.8333, 0.5, 0.4746], ["C", 0.0, 0.8333, 0.4746], ["C", 0.0, 0.3333, 0.4746], ["Si", 0.1667, 0.6667, 0.4334], ["Si", 0.3333, 0.0, 0.4334], ["Si", 0.1667, 0.1667, 0.4334], ["Si", 0.3333, 0.5, 0.4334], ["Si", 0.5, 0.8333, 0.4334], ["Si", 0.5, 0.3333, 0.4334], ["Si", 0.6667, 0.6667, 0.4334], ["Si", 0.8333, 0.0, 0.4334], ["Si", 0.6667, 0.1667, 0.4334], ["Si", 0.8333, 0.5, 0.4334], ["Si", 0.0, 0.8333, 0.4334], ["Si", 0.0, 0.3333, 0.4334], ["C", 1.0, 0.5, 0.4198], ["C", 0.1667, 0.8333, 0.4198], ["C", 0.0, 0.0, 0.4198], ["C", 0.1667, 0.3333, 0.4198], ["C", 0.3333, 0.6667, 0.4198], ["C", 0.3333, 0.1667, 0.4198], ["C", 0.5, 0.5, 0.4198], ["C", 0.6667, 0.8333, 0.4198], ["C", 0.5, 1.0, 0.4198], ["C", 0.6667, 0.3333, 0.4198], ["C", 0.8333, 0.6667, 0.4198], ["C", 0.8333, 0.1667, 0.4198], ["Si", 1.0, 0.5, 0.3785], ["Si", 0.1667, 0.8333, 0.3785], ["Si", 0.0, 0.0, 0.3785], ["Si", 0.1667, 0.3333, 0.3785], ["Si", 0.3333, 0.6667, 0.3785], ["Si", 0.3333, 0.1667, 0.3785], ["Si", 0.5, 0.5, 0.3785], ["Si", 0.6667, 0.8333, 0.3785], ["Si", 0.5, 1.0, 0.3785], ["Si", 0.6667, 0.3333, 0.3785], ["Si", 0.8333, 0.6667, 0.3785], ["Si", 0.8333, 0.1667, 0.3785], ["C", 0.1667, 0.6667, 0.3647], ["C", 0.3333, 0.0, 0.3647], ["C", 0.1667, 0.1667, 0.3647], ["C", 0.3333, 0.5, 0.3647], ["C", 0.5, 0.8333, 0.3647], ["C", 0.5, 0.3333, 0.3647], ["C", 0.6667, 0.6667, 0.3647], ["C", 0.8333, 0.0, 0.3647], ["C", 0.6667, 0.1667, 0.3647], ["C", 0.8333, 0.5, 0.3647], ["C", 0.0, 0.8333, 0.3647], ["C", 0.0, 0.3333, 0.3647], ["H", 0.1667, 0.6667, 0.3413], ["H", 0.3333, 0.0, 0.3413], ["H", 0.1667, 0.1667, 0.3413], ["H", 0.3333, 0.5, 0.3413], ["H", 0.5, 0.8333, 0.3413], ["H", 0.5, 0.3333, 0.3413], ["H", 0.6667, 0.6667, 0.3413], ["H", 0.8333, 0.0, 0.3413], ["H", 0.6667, 0.1667, 0.3413], ["H", 0.8333, 0.5, 0.3413], ["H", 0.0, 0.8333, 0.3413], ["H", 0.0, 0.3333, 0.3413], ["Si", 0.9985, 0.5017, 0.9997], ["Si", 0.17, 0.8355, 0.9996], ["Si", 0.9993, 0.9985, 0.9997], ["Si", 0.1635, 0.3307, 0.9997], ["Si", 0.333, 0.6667, 0.0003], ["Si", 0.333, 0.1695, 0.9984], ["Si", 0.501, 0.5044, 0.9982], ["Si", 0.665, 0.8363, 0.0015], ["Si", 0.4989, 0.0066, 0.999], ["Si", 0.67, 0.3377, 0.999], ["Si", 0.8337, 0.6697, 0.0009], ["Si", 0.838, 0.1704, 0.0022], ["C", 0.1666, 0.6672, 0.0134], ["C", 0.3329, 0.0029, 0.0132], ["C", 0.1657, 0.1662, 0.0134], ["C", 0.3318, 0.4993, 0.0128], ["C", 0.4972, 0.8361, 0.0135], ["C", 0.5018, 0.3364, 0.0121], ["C", 0.6669, 0.6695, 0.0139], ["C", 0.8343, 0.001, 0.0145], ["C", 0.6684, 0.1699, 0.0133], ["C", 0.8336, 0.5024, 0.0136], ["C", 0.0027, 0.8347, 0.0134], ["C", 0.0017, 0.338, 0.0143], ["Si", 0.1665, 0.6664, 0.0548], ["Si", 0.3332, 0.0005, 0.0545], ["Si", 0.1664, 0.1662, 0.0546], ["Si", 0.3329, 0.4995, 0.0544], ["Si", 0.499, 0.8339, 0.0548], ["Si", 0.5004, 0.334, 0.054], ["Si", 0.6664, 0.6668, 0.0549], ["Si", 0.8337, 0.9999, 0.0553], ["Si", 0.6665, 0.1671, 0.0547], ["Si", 0.8331, 0.5, 0.0549], ["Si", 0.0009, 0.8341, 0.0548], ["Si", 0.0006, 0.3346, 0.0552], ["C", 0.1667, 0.5, 0.0686], ["C", 0.3333, 0.8333, 0.0686], ["C", 0.1667, 1.0, 0.0686], ["C", 0.3333, 0.3333, 0.0686], ["C", 0.5, 0.6667, 0.0686], ["C", 0.5, 0.1667, 0.0686], ["C", 0.6667, 0.5, 0.0686], ["C", 0.8333, 0.8333, 0.0686], ["C", 0.6667, 1.0, 0.0686], ["C", 0.8333, 0.3333, 0.0686], ["C", 0.0, 0.6667, 0.0686], ["C", 0.0, 0.1667, 0.0686], ["Si", 0.1667, 0.5, 0.11], ["Si", 0.3333, 0.8333, 0.11], ["Si", 0.1667, 1.0, 0.11], ["Si", 0.3333, 0.3333, 0.11], ["Si", 0.5, 0.6667, 0.11], ["Si", 0.5, 0.1667, 0.11], ["Si", 0.6667, 0.5, 0.11], ["Si", 0.8333, 0.8333, 0.11], ["Si", 0.6667, 1.0, 0.11], ["Si", 0.8333, 0.3333, 0.11], ["Si", 0.0, 0.6667, 0.11], ["Si", 0.0, 0.1667, 0.11], ["C", 0.1667, 0.6667, 0.1237], ["C", 0.3333, 0.0, 0.1237], ["C", 0.1667, 0.1667, 0.1237], ["C", 0.3333, 0.5, 0.1237], ["C", 0.5, 0.8333, 0.1237], ["C", 0.5, 0.3333, 0.1237], ["C", 0.6667, 0.6667, 0.1237], ["C", 0.8333, 0.0, 0.1237], ["C", 0.6667, 0.1667, 0.1237], ["C", 0.8333, 0.5, 0.1237], ["C", 0.0, 0.8333, 0.1237], ["C", 0.0, 0.3333, 0.1237], ["Si", 0.1667, 0.6667, 0.1649], ["Si", 0.3333, 0.0, 0.1649], ["Si", 0.1667, 0.1667, 0.1649], ["Si", 0.3333, 0.5, 0.1649], ["Si", 0.5, 0.8333, 0.1649], ["Si", 0.5, 0.3333, 0.1649], ["Si", 0.6667, 0.6667, 0.1649], ["Si", 0.8333, 0.0, 0.1649], ["Si", 0.6667, 0.1667, 0.1649], ["Si", 0.8333, 0.5, 0.1649], ["Si", 0.0, 0.8333, 0.1649], ["Si", 0.0, 0.3333, 0.1649], ["C", 1.0, 0.5, 0.1786], ["C", 0.1667, 0.8333, 0.1786], ["C", 0.0, 0.0, 0.1786], ["C", 0.1667, 0.3333, 0.1786], ["C", 0.3333, 0.6667, 0.1786], ["C", 0.3333, 0.1667, 0.1786], ["C", 0.5, 0.5, 0.1786], ["C", 0.6667, 0.8333, 0.1786], ["C", 0.5, 1.0, 0.1786], ["C", 0.6667, 0.3333, 0.1786], ["C", 0.8333, 0.6667, 0.1786], ["C", 0.8333, 0.1667, 0.1786], ["Si", 1.0, 0.5, 0.2199], ["Si", 0.1667, 0.8333, 0.2199], ["Si", 0.0, 0.0, 0.2199], ["Si", 0.1667, 0.3333, 0.2199], ["Si", 0.3333, 0.6667, 0.2199], ["Si", 0.3333, 0.1667, 0.2199], ["Si", 0.5, 0.5, 0.2199], ["Si", 0.6667, 0.8333, 0.2199], ["Si", 0.5, 1.0, 0.2199], ["Si", 0.6667, 0.3333, 0.2199], ["Si", 0.8333, 0.6667, 0.2199], ["Si", 0.8333, 0.1667, 0.2199], ["C", 0.1667, 0.6667, 0.2337], ["C", 0.3333, 0.0, 0.2337], ["C", 0.1667, 0.1667, 0.2337], ["C", 0.3333, 0.5, 0.2337], ["C", 0.5, 0.8333, 0.2337], ["C", 0.5, 0.3333, 0.2337], ["C", 0.6667, 0.6667, 0.2337], ["C", 0.8333, 0.0, 0.2337], ["C", 0.6667, 0.1667, 0.2337], ["C", 0.8333, 0.5, 0.2337], ["C", 0.0, 0.8333, 0.2337], ["C", 0.0, 0.3333, 0.2337], ["H", 0.1667, 0.6667, 0.257], ["H", 0.3333, 0.0, 0.257], ["H", 0.1667, 0.1667, 0.257], ["H", 0.3333, 0.5, 0.257], ["H", 0.5, 0.8333, 0.257], ["H", 0.5, 0.3333, 0.257], ["H", 0.6667, 0.6667, 0.257], ["H", 0.8333, 0.0, 0.257], ["H", 0.6667, 0.1667, 0.257], ["H", 0.8333, 0.5, 0.257], ["H", 0.0, 0.8333, 0.257], ["H", 0.0, 0.3333, 0.257], ["O", 0.574, 0.3501, 0.7924], ["Sc", 0.8285, 0.9131, 0.6662], ["Sc", 0.7791, 0.8137, 0.7714], ["Sc", 0.5337, 0.7392, 0.8238], ["Sc", 0.1543, 0.8419, 0.8868], ["O", 0.5097, 0.0106, 0.6336], ["N", 0.9148, 0.952, 0.8006], ["O", 0.2721, 0.2725, 0.86], ["O", 0.8467, 0.6932, 0.7469], ["N", 0.9376, 0.2673, 0.7925], ["O", 0.1518, 0.3096, 0.6324], ["Sc", 0.0622, 0.345, 0.6655], ["O", 0.9833, 0.7956, 0.913], ["O", 0.9379, 0.6155, 0.8003], ["Sc", 0.0245, 0.0817, 0.715], ["Ge", 0.5176, 0.946, 0.8836], ["Ge", 0.2191, 0.9568, 0.7624], ["N", 0.3951, 0.0611, 0.7447], ["O", 0.6636, 0.7109, 0.6873], ["Sc", 0.278, 0.62, 0.8714], ["O", 0.6325, 0.6301, 0.7957], ["O", 0.6577, 0.8457, 0.9658], ["O", 0.5979, 0.8539, 0.7735], ["O", 0.332, 0.1691, 0.9634], ["N", 0.4839, 0.8635, 0.7195], ["Ge", 0.3983, 0.9705, 0.7107], ["O", 0.1057, 0.518, 0.6936], ["O", 0.3248, 0.6664, 0.9633], ["O", 0.1983, 0.0556, 0.9012], ["O", 0.2366, 0.8673, 0.6893], ["N", 0.97, 0.0818, 0.8603], ["Sc", 0.7258, 0.5069, 0.8167], ["O", 0.8099, 0.9527, 0.7347], ["Ge", 0.3581, 0.3117, 0.6713], ["O", 0.6684, 0.1126, 0.8737], ["N", 0.8472, 0.4323, 0.749], ["O", 0.6887, 0.3473, 0.9629], ["O", 0.9305, 0.1319, 0.678], ["Sc", 0.1663, 0.7638, 0.8131], ["O", 0.5458, 0.8695, 0.9148], ["Ge", 0.0044, 0.1592, 0.9446], ["O", 0.4635, 0.8122, 0.8577], ["Sc", 0.1532, 0.9778, 0.6647], ["Ge", 0.8374, 0.4359, 0.9385], ["Ge", 0.1268, 0.1455, 0.8825], ["N", 0.3058, 0.4417, 0.6817], ["N", 0.1543, 0.7527, 0.7577], ["O", 0.8532, 0.1726, 0.9663], ["Sc", 0.7061, 0.5834, 0.7129], ["O", 0.663, 0.8292, 0.6346], ["N", 0.9895, 0.9922, 0.9612], ["Sc", 0.0721, 0.6517, 0.6709], ["Sc", 0.5148, 0.6719, 0.9355], ["O", 0.5085, 0.507, 0.6334], ["O", 0.0954, 0.2507, 0.9094], ["O", 0.3392, 0.7328, 0.8042], ["Ge", 0.1705, 0.6686, 0.9472], ["O", 0.3551, 0.5555, 0.7544], ["O", 0.232, 0.1567, 0.6918], ["O", 0.3788, 0.9768, 0.8949], ["O", 0.9786, 0.9019, 0.6894], ["Ge", 0.9462, 0.3618, 0.824], ["Sc", 0.4819, 0.6417, 0.6615], ["Ge", 0.6502, 0.9628, 0.7401], ["Sc", 0.0563, 0.1507, 0.7818], ["O", 0.8453, 0.557, 0.6833], ["N", 0.0461, 0.2698, 0.7382], ["O", 0.1423, 0.8143, 0.6355], ["O", 0.7234, 0.7411, 0.9188], ["O", 0.0097, 0.4896, 0.6366], ["N", 0.6745, 0.322, 0.6357], ["Sc", 0.3678, 0.7461, 0.7625], ["Sc", 0.8068, 0.6936, 0.8832], ["O", 0.5197, 0.1269, 0.6884], ["O", 0.189, 0.6804, 0.9098], ["O", 0.7125, 0.1508, 0.7468], ["O", 0.9963, 0.9823, 0.6344], ["O", 0.3997, 0.5595, 0.9007], ["O", 0.6625, 0.5018, 0.8595], ["Sc", 0.4622, 0.4575, 0.7767], ["O", 0.1103, 0.0364, 0.7517], ["O", 0.5033, 0.5264, 0.9635], ["N", 0.3523, 0.1753, 0.6401], ["O", 0.1804, 0.8261, 0.9633], ["Ge", 0.5158, 0.1599, 0.6516], ["N", 0.0029, 0.5146, 0.9609], ["Sc", 0.2194, 0.4595, 0.7213], ["O", 0.8123, 0.6462, 0.6334], ["Ge", 0.8847, 0.8194, 0.941], ["O", 0.8486, 0.0518, 0.9195], ["O", 0.8074, 0.3796, 0.8399], ["O", 0.983, 0.8175, 0.8552], ["Ge", 0.9027, 0.2976, 0.7544], ["O", 0.5508, 0.4316, 0.7399], ["Ge", 0.7122, 0.4867, 0.6552], ["Sc", 0.6715, 0.0165, 0.9437], ["O", 0.5028, 0.2934, 0.8994], ["O", 0.5072, 0.026, 0.9633], ["O", 0.1428, 0.3104, 0.9643], ["Ge", 0.9578, 0.6211, 0.7604], ["O", 0.8026, 0.5171, 0.9081], ["N", 0.402, 0.5422, 0.841], ["O", 0.8107, 0.2914, 0.9144], ["O", 0.3434, 0.6673, 0.6352], ["Ge", 0.2387, 0.3801, 0.8327], ["Sc", 0.3843, 0.1269, 0.9257], ["Sc", 0.5948, 0.2741, 0.7538], ["O", 0.2264, 0.9627, 0.8008], ["Ge", 0.9033, 0.918, 0.8388], ["O", 0.7223, 0.7894, 0.8503], ["Sc", 0.6917, 0.3378, 0.8816], ["Sc", 0.8813, 0.1805, 0.8865], ["N", 0.0931, 0.406, 0.8485], ["Sc", 0.4597, 0.4439, 0.8773], ["O", 0.2487, 0.3081, 0.7985], ["O", 0.8405, 0.6743, 0.9653], ["O", 0.1788, 0.7266, 0.8551], ["O", 0.5589, 0.4066, 0.6803]]}, "definitions": "The barrier for holes is the channel's valence edge less the insulator's, and that for electrons is the insulator's conduction edge less the channel's. By our own rule, the glass's valence edge passes over one filled level for every 20 anions, which in oxides usually puts it 0.2 to 0.7 eV under the highest, and with nitrogen can put it further. Its conduction edge passes over up to as many empty levels that are spread over fewer than ten atoms.", "run_times": ["r²SCAN and HSE06 on the channel's crystal (8 atoms): 8 s on 16 vCPUs (Intel Xeon).", "melt, quench and vibrations of the glass with PET-MAD, 6 runs (114 atoms): 2,421 to 2,830 s each on 4 vCPUs (AMD EPYC).", "r²SCAN relaxation of the glass in the DFT code, 6 runs (114 atoms): 245 to 804 s each on 16 vCPUs (AMD EPYC, Intel Xeon).", "levels of the glass in the DFT code, once with HSE06 and twice with dielectric-dependent PBE0, 6 runs (114 atoms): 308 to 1,534 s each on 16 vCPUs (AMD EPYC, Intel Xeon).", "melt and quench of the insulator on the channel with PET-MAD, 10 runs (286 atoms): 560 to 1,545 s each on 16 vCPUs (AMD EPYC, Intel Xeon).", "r²SCAN relaxation of the stack in the DFT code, 10 runs (382 atoms): 212 to 466 s each on 16 vCPUs (AMD EPYC, Intel Xeon)."]}